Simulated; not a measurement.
{"formula": "BaCa3S4", "space_group": "P6_3/mmc", "property": "Bader charges", "method": {"name": "r²SCAN+rVV10, with Bader's analysis of the density", "program": "our DFT code", "known_error": "In our tests on over 100 crystals, our DFT code's and VASP's mean charges of an element differed by 0.01 e in the median, and by about 0.3 e at most, in perchlorates, where our DFT code's match a calculation with all the electrons."}, "notes": ["Sites are numbered by element in the order of the structure's list, and are given only where an element's atoms differ by 0.05 e or more.", "A Bader charge is not an oxidation state: in a salt it's usually smaller, and in an alloy it also counts how the atoms share the space.", "Our own script averages the atoms' charges, and gives any maximum of the density on a bond between two like atoms of a non-metal or metalloid to those atoms.", "The remaining notes are on the crystal's structure and ground state.", "The gap in r²SCAN+rVV10 is typically 20 to 30% too narrow, by our tests."], "values": {"mean_charges_e": {"Ba": 1.41, "Ca": 1.52, "S": -1.49}, "charges_of_unlike_sites_e": {"S1": -1.47, "S2": -1.52}, "mean_basin_volumes_Å3": {"Ba": 26.4, "Ca": 13.5, "S": 33.1}}, "structure": {"cell": {"a": 4.103, "c": 27.334}, "sites": [["Ba", "2c", "1/3", "2/3", 0.25], ["Ca", "2a", 0, 0, 0], ["Ca", "4f", "1/3", "2/3", 0.6179], ["S", "4e", 0, 0, 0.1765], ["S", "4f", "1/3", "2/3", 0.059]], "relaxed_in": "r²SCAN+rVV10", "starting_structure": "a calculated one from the Alexandria database"}, "ground_state": {"method": "r²SCAN+rVV10", "program": "our DFT code", "energy_above_hull_meV_per_atom": 40, "magnetic_order": "none"}, "run_times": {"this_property": ["Our DFT code, r²SCAN+rVV10 single point with Bader charges (16 atoms, 162 k-points): 29 s on 4 vCPUs (AMD EPYC)."]}}